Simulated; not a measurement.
{"formula": "Rb(H2SeO3)(HSeO3)", "space_group": "P2_12_12_1", "property": "relaxed structure and ground state", "method": {"name": "RPBE", "program": "dft", "in_general": "The crystal is relaxed with density functional theory in a plane-wave PAW code, using RPBE, a GGA functional, with spin. DFT starts from a learned potential's guess (PET-MAD or PET-OMat) where that lies near the starting structure, and from the starting structure too where the guess goes far. A few collinear magnetic orders are tried wherever a moment survives, and the relaxation keeps the starting symmetry unless such an order lowers it. All this is at 0 K, for perfectly ordered crystals, without zero-point energy, spin–orbit coupling, a Hubbard U or long-range dispersion forces."}, "structure": {"cell": {"a": 6.363, "b": 6.928, "c": 19.246}, "sites": [["Rb", "4a", 0.0018, 0.0258, 0.347], ["H", "4a", 0.0038, 0.2175, 0.7197], ["H", "4a", 0.1931, 0.0397, 0.1321], ["H", "4a", 0.2102, 0.6878, 0.5091], ["Se", "4a", 0.0469, 0.9351, 0.9943], ["Se", "4a", 0.056, 0.4385, 0.8487], ["O", "4a", -0.0308, 0.4405, 0.4171], ["O", "4a", 0.0833, 0.6884, 0.8226], ["O", "4a", 0.165, 0.31, 0.785], ["O", "4a", 0.1943, 0.56, 0.5333], ["O", "4a", 0.2163, 0.9013, 0.6716], ["O", "4a", 0.2412, 0.0884, 0.9713]], "relaxed_in": "RPBE", "starting_structure": "a measured one from the Crystallography Open Database", "before_relaxation": {"space_group": "P2_12_12_1", "cell": {"a": 5.899, "b": 6.243, "c": 17.909}, "sites": [["Rb", "4a", 0.0121, 0.0163, 0.3322], ["H", "4a", 0.0215, 0.252, 0.7205], ["H", "4a", 0.1486, 0.0346, 0.1354], ["H", "4a", 0.232, 0.7093, 0.5114], ["Se", "4a", 0.0191, 0.9187, 0.9914], ["Se", "4a", 0.0337, 0.4536, 0.855], ["O", "4a", 0.027, 0.4393, 0.4147], ["O", "4a", 0.0588, 0.7203, 0.8285], ["O", "4a", 0.1729, 0.3248, 0.7889], ["O", "4a", 0.2067, 0.5674, 0.5417], ["O", "4a", 0.2417, 0.9059, 0.6752], ["O", "4a", 0.2425, 0.0708, 0.9733]]}}, "values": {"volume_Å3_per_atom": 17.68, "density_g_per_cm3": 2.68, "formation_energy_eV_per_atom": -0.942, "band_gap_eV": 4.02, "least_direct_gap_eV": 4.17, "magnetic_order": "none"}, "measured": ["Measured at an unlisted temperature: a = 5.899 Å, b = 6.243 Å and c = 17.909 Å (Kristallografiya 22, 69, 1977; COD 1530500). The relaxed volume is 28.6% larger. In the measured cell, the relaxed fractional coordinates put the farthest atom 0.34 Å from its measured place. One Rb atom's nearest neighbours in the measured crystal include O at 2.93 Å, and in the relaxed one those two lie 3.37 Å apart."], "notes_on_the_results": {"notes": ["Relaxed Rb(H₂SeO₃)(HSeO₃): space group P2_12_12_1, 48 atoms in the primitive cell, 17.68 Å³ per atom, 2.68 g/cm³", "Neighbours: Rb has 7 O at 3.01 to 3.51 Å [1 more O at 3.86 Å]. H1, H2 and H3 have 1 O at 1.00 to 1.04 Å, and face 1 O at 1.56 to 1.75 Å (O–H···O 169 to 175°). Se1 and Se2 have 3 O at 1.67 to 1.84 Å [SeO₃ trigonal pyramid]. O1 has 1 H at 1.56 Å on another atom, 1 Se at 1.71 Å and 1 Rb at 3.18 Å. O2 and O4 have 1 H at 1.00 to 1.01 Å, 1 Se at 1.81 to 1.84 Å and 1 Rb at 3.08 to 3.33 Å. O3 has 1 Se at 1.67 Å and 2 Rb at 3.37 and 3.51 Å. O5 has 1 H at 1.04 Å, 1 Se at 1.79 Å and 1 Rb at 3.49 Å. O6 has 1 Se at 1.69 Å and 1 Rb at 3.01 Å.", "Formation energy: −0.942 eV per atom, from bcc Rb (space group Im-3m), H₂ molecules, trigonal Se (space group P3_121) and O₂ molecules.", "Magnetism: no moments survive from a start with parallel spins.", "Band gap (RPBE): 4.02 eV, indirect, from the zone-boundary point k = (0, 0.5, 0.5) to the zone-boundary point k = (0.5, 0, 0). The least direct gap is 4.17 eV, at a point near k = (0.22, 0.06, 0). Here k is in the reciprocal axes of the conventional cell."]}, "run_times": {"this_calculation": ["The learned potential PET-MAD, first guess at the structure, which DFT may not use (48 atoms): 28 s on 4 vCPUs (AMD EPYC).", "RPBE single point (48 atoms, 18 k-points, spin-polarised): 49 s on 4 vCPUs (AMD EPYC).", "RPBE relaxation, 3 runs (48 atoms): from 33 s (12 k-points, 5 steps) to 88 s (18 k-points, 16 steps) on 16 vCPUs, summing to 2.7 min.", "RPBE single point with band energies, 3 runs (48 atoms, 12 k-points): from 24 s (bands at 10 k-points) to 93 s (bands at 34 k-points) on 16 vCPUs, summing to 2.5 min.", "Together these used 89 vCPU-minutes."]}}